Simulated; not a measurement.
{"formula": "Y2ZnO4", "space_group": "C2/m", "property": "surface energy and band edges", "of": {"face": "(3 1 1)", "termination": "2 Y, with ZnO4 at 0.18 Å beneath it as cut"}, "method": {"name": "r²SCAN on a slab, with HSE06 for the band edges that are marked so", "program": "dft", "known_error": "In our tests on ten faces, ionisation energies were on average 0.4 eV off in HSE06 and 0.8 in r²SCAN, and up to 1.1 and 1.7 too low (MgO), and seven faces' affinities 0.3 and 0.4 eV off on average, and up to 0.9 and 1.2; the surface energy is untested."}, "notes": ["The band edges are the crystal's own, and leave out the face's states in the gap.", "The cut breaks 13.8 Y–O (2.22 to 2.48 Å) and 2.3 Zn–O (2.28 Å) bonds per nm², for the two new faces together.", "The slab is bare and stoichiometric. A learned potential (PET-OMat) chose its cut and starting positions, from which r²SCAN relaxed it, with its middle held. A reconstruction may have been missed.", "The remaining notes are on the crystal's structure and ground state.", "The gap in r²SCAN is typically 20 to 30% too narrow, by our tests."], "structure": {"cell": {"a": 13.357, "b": 3.541, "c": 9.724, "beta": 121.08}, "sites": [["Y", "4i", 0.1132, 0, 0.4517], ["Y", "4i", 0.3433, 0, 0.1874], ["Zn", "4i", 0.349, 0, 0.7898], ["O", "4i", 0.0809, 0, 0.6544], ["O", "4i", 0.2548, 0, 0.3677], ["O", "4i", 0.298, 0, 0.9326], ["O", "4i", 0.4546, 0, 0.7211]], "relaxed_in": "r²SCAN", "starting_structure": "a guess, made by putting other elements into another crystal's structure, and relaxing or resizing it with learned potentials", "slab": {"atoms": 112, "thickness_A": 18.1, "surface_cell": {"a": 8.53, "b": 10.35, "gamma": 80.4}}}, "values": {"surface_energy_J_per_m2": 1.0, "ionisation_energy_eV": 5.17, "electron_affinity_eV": 1.63, "ionisation_energy_hse06_eV": 5.86, "electron_affinity_hse06_eV": 1.23, "gap_at_face_eV": 3.42, "filled_surface_states_above_valence_top_eV": 0.11, "tensile_surface_stress_averaged_over_directions_N_per_m": 0.5, "outer_atoms_move_out_from_slab_middle_A": {"Y": -0.27}}, "ground_state": {"method": "r²SCAN", "program": "dft", "energy_above_hull_meV_per_atom": 63, "magnetic_order": "none"}, "notes_on_the_results": {"notes": ["Another cut of this face gives 1.08 J/m²."]}, "run_times": {"this_property": ["The learned potential PET-OMat, first guess at the structure, which DFT may not use (14 atoms): 14 s on 4 vCPUs (AMD EPYC).", "The learned potential PET-OMat, screening and relaxations of candidate slabs, 3 runs (at most 128 atoms): from 64 s (1 face) to 8.9 min (16 faces) on 16 vCPUs (AMD EPYC), summing to 11 min.", "r²SCAN relaxation in a fixed cell, 8 runs (cell with vacuum): from 12 s (28 atoms, 15 k-points, 5 steps) to 41 s (112 atoms, 4 k-points, 5 steps) on 16 vCPUs (AMD EPYC), summing to 3.5 min.", "r²SCAN single point, 7 runs: from 11 s (14 atoms, 54 k-points) to 32 s (28 atoms, 18 k-points, cell with vacuum) on 4 vCPUs (AMD EPYC), summing to 2.4 min.", "r²SCAN single point, 8 runs (cell with vacuum): from 16 s (42 atoms, 18 k-points) to 55 s (112 atoms, 6 k-points) on 16 vCPUs (AMD EPYC), summing to 4.0 min.", "r²SCAN single point with band energies, 4 runs (cell with vacuum): from 23 s (42 atoms, 18 k-points, bands at 23 k-points) to 1.9 min (112 atoms, 6 k-points, bands at 17 k-points) on 16 vCPUs (AMD EPYC), summing to 4.5 min.", "r²SCAN single point with band energies (14 atoms, 36 k-points, bands at 1 k-point): 7 s on 4 vCPUs (AMD EPYC).", "HSE06 single point with band energies (14 atoms, 36 k-points, bands at 2 k-points): 16 s on 16 vCPUs (AMD EPYC).", "HSE06 single point, 4 runs (cell with vacuum): from 29 s (28 atoms, 8 k-points) to 2.0 min (70 atoms, 4 k-points) on 16 vCPUs (AMD EPYC), summing to 4.9 min.", "Together these used 7.8 vCPU-hours.", "These runs were for 4 cuts of its faces together."]}}